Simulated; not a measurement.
{"formula": "V2CrAl", "space_group": "P4/mmm", "property": "magnetic ordering temperature, exchange couplings and magnons", "method": {"name": "r²SCAN linear response, with a classical Monte Carlo", "program": "The DFT code and UppASD 6.0.2"}, "notes": ["The spins are turned slightly, with all the electrons free to relax, and the energy is mapped on E = −Σ J e·e over pairs of unit vectors, so a positive J favours parallel spins.", "The Curie–Weiss temperature is much rougher than an ordering temperature, and can have the wrong sign where couplings compete.", "A coupling's neighbours are the number of such pairs that an atom of its first site has, on average.", "The remaining notes are on the crystal's structure and ground state.", "r²SCAN puts the magnetic metals Cr, Fe and Co too low in energy beside many of their compounds, so one that has been made can seem unstable, most of all where that element is among its competing phases.", "r²SCAN can give a metal moments that are too large, or that the real one lacks, and can choose the wrong order.", "r²SCAN's large moments on V made several metals' volumes over 5% too large in our tests."], "caution": "Some of these results are doubtful; see the notes after them.", "values": {"neel_temperature_K": 1380, "mean_field_temperature_K": 2090, "curie_weiss_temperature_K": -2960, "model_keeps_the_order": true, "magnon_bandwidth_meV": 892, "fastest_magnon_speed_km_per_s": 110, "slowest_magnon_speed_km_per_s": 50, "mean_spins_with_what_they_induce_μB": {"V": 1.72, "Cr": 1.43}, "chief_couplings": [{"pair": "V–Cr", "distance_Å": 2.56, "neighbours": 4, "spins": "opposed", "J_meV": -103.5}, {"pair": "V–V", "distance_Å": 2.69, "neighbours": 1, "spins": "parallel", "J_meV": -74.6}, {"pair": "V–V", "distance_Å": 3.08, "neighbours": 4, "spins": "parallel", "J_meV": -3.4}, {"pair": "V–V", "distance_Å": 3.13, "neighbours": 1, "spins": "opposed", "J_meV": -70.2}, {"pair": "V–V", "distance_Å": 4.09, "neighbours": 4, "spins": "parallel", "J_meV": 4.6}, {"pair": "V–V", "distance_Å": 4.36, "neighbours": 4, "spins": "parallel", "J_meV": 9.0}, {"pair": "V–V", "distance_Å": 5.37, "neighbours": 4, "spins": "opposed", "J_meV": -12.3}, {"pair": "Cr–Cr", "distance_Å": 3.08, "neighbours": 4, "spins": "parallel", "J_meV": -20.7}, {"pair": "Cr–Cr", "distance_Å": 4.36, "neighbours": 4, "spins": "parallel", "J_meV": -11.6}]}, "structure": {"cell": {"a": 3.085, "c": 5.811}, "sites": [["V", "2g", 0, 0, 0.2311], ["Cr", "1c", 0.5, 0.5, 0], ["Al", "1d", 0.5, 0.5, 0.5]], "relaxed_in": "r²SCAN", "starting_structure": "a calculated one from the Alexandria database"}, "ground_state": {"method": "r²SCAN", "program": "dft", "energy_above_hull_meV_per_atom": 102, "magnetic_order": "antiferromagnetic"}, "notes_on_the_results": {"notes": ["The state that began with all its spins parallel has lost its moments, and lies 38 meV per spin above this order in r²SCAN, which is far less than parallel spins do in the model. So its spins don't follow the model, and none of these values can be relied on.", "In this calculation it is a metal.", "All of one atom's couplings add up to: V +462, Cr +672 meV. In such a sum each counts as positive where it favours this order. The model fades them out between 12 and 24 Å, and each sum is of the faded ones, though the chief couplings are given whole. In the model, parallel spins lie 673 meV per spin above this order, with the structure held.", "In the model this order is stable against every small turn, so no spiral, canting or other order lies lower.", "The magnons are from linear spin-wave theory without anisotropy. The higher magnons would be broadened by the electrons' spin flips.", "The response is on a k-mesh of 972 points, with a smearing of 0.1 eV.", "A metal's distant couplings converge slowly. In our test on 142 metals of up to 16 atoms, by the force theorem, a k-mesh 1.5 times as fine, with the couplings faded out by 36 Å, changed the mean-field temperature by a median 1%. It changed those stiffnesses and magnon speeds that we would give as values by a median 3%, and one in ten by over 14%, and it reversed the order's stability against small turns in 9 of the metals."]}, "run_times": {"this_property": ["r²SCAN single point (8 atoms, 144 k-points, spin-polarised, light settings): 15 s on 4 vCPUs (Intel Xeon).", "r²SCAN single point with exchange couplings (8 atoms, 972 k-points, spin-polarised): 8.3 min on 4 vCPUs (Intel Xeon).", "UppASD, classical Heisenberg Monte Carlo temperature scan with the model's ground state and spin waves (6 spins and 9,408 couplings per cell, supercells of some thousands of spins): 20 min on 4 vCPUs (Intel Xeon).", "Together these used 1.9 vCPU-hours."]}}